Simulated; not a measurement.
{"formula": "MnTi(BO3)2", "space_group": "R-3", "property": "refractive index and optical absorption", "method": {"name": "r²SCAN+U by independent particles, moved to HSE06's gap, without excitons, local fields, phonons or spin–orbit coupling", "program": "dft", "known_error": "We have no test on magnets, and in our tests on 54 other crystals with direct gaps over 1.2 eV, it missed the refractive index measured below the gap by 3% on average."}, "notes": ["In a magnet one shift for all transitions is crude, and those within an ion's own shell, which colour many such crystals, are missing.", "The onsets share the error of HSE06's gap. In our tests on 44 magnetic insulators of 3d metals, HSE06 missed the measured gap, mostly an edge of absorption, by 0.7 eV on average, and was usually too wide.", "The remaining notes are on the crystal's structure and ground state.", "In our tests on oxides of divalent Mn or Ni, the gap in r²SCAN with a U was mostly too narrow, by up to 1.8 eV.", "r²SCAN+U can choose the wrong magnetic order, or give one to a crystal that really has none."], "caution": "Some of these results are doubtful; see the notes after them.", "structure": {"cell": {"a": 4.715, "c": 14.923}, "sites": [["Mn", "3a", 0, 0, 0], ["Ti", "3b", 0, 0, 0.5], ["B", "6c", 0, 0, 0.2437], ["O", "18f", 0.027, 0.3044, 0.2444]], "relaxed_in": "r²SCAN+U (U = 1.7 eV on Mn and 1.4 eV on Ti)", "starting_structure": "a calculated one from the Open Quantum Materials Database"}, "values": {"refractive_index_at_long_wavelengths": 2.02, "electronic_permittivity": 4.09, "refractive_index_at_589_nm": 2.1, "refractive_index_at_589_nm_by_polarisation": {"across c": 2.12, "along c": 2.06}, "birefringence_at_long_wavelengths": 0.072, "birefringence_at_589_nm": 0.067, "abbe_number": 15, "onset_of_direct_absorption_at_1_per_μm_eV": 3.39, "onset_above_band_gap_eV": 0.03, "onset_of_direct_absorption_at_10_per_μm_eV": 3.51, "direct_absorption_at_589_nm_per_μm": 0, "efficiency_of_an_ideal_solar_cell_0.5_μm_thick_by_direct_absorption_percent": 1.7}, "ground_state": {"method": "r²SCAN+U", "program": "dft", "energy_above_hull_meV_per_atom": 4, "magnetic_order": "antiferromagnetic", "kind_of_order_is_decided_in_this_method": false}, "notes_on_the_results": {"notes": ["Every transition is moved up by 1.01 eV, which makes the least direct gap 3.38 eV, as in HSE06. That is also its band gap, to within 0.02 eV.", "The transition across r²SCAN+U's least direct gap is weak: its Kane energy 2|p|²/m is 0.07 eV, as a mean over polarisations (0.00 across c and 0.21 along c). That is summed over the 2 transitions within about 0.03 eV of the lowest. No transition at that point up to 3.0 eV higher has a mean Kane energy of 1 eV.", "Some polarisation reaches 1 per μm at 3.38 eV, and at 3.46 eV all of them do, a spread of 0.08 eV. By axis, it is first reached at 3.44 eV across c and 3.38 eV along c.", "Up to 10 eV, the mean ε₂, smoothed, has peaks of 4.6 at 3.7 eV, 3.7 at 5.1 eV, 3.1 at 5.8 eV and 4.2 at 9.0 eV.", "The order of its spins splits polarisations that the given structure makes alike, so the spread of the onsets is unsure, and the birefringence may owe something to that order.", "The remaining notes are on the crystal's structure and ground state.", "The magnetic order is undecided, since the lowest states are too close to rank with confidence.", "The gap depends on the order: in r²SCAN+U and on the same k-points, another state, with a net moment of 5.0 μB per formula unit, has a gap that is 0.14 eV narrower."]}, "run_times": {"this_property": ["HSE06 single point with band energies (20 atoms, 48 k-points, bands at 4 k-points, spin-polarised): 46 s on 16 vCPUs (AMD EPYC).", "r²SCAN+U single point with independent-particle optics, 2 runs (20 atoms, 256 k-points, spin-polarised): 32 s (1 k-point for the optics, 47 empty bands) and 49 min (68 empty bands) on 16 vCPUs (AMD EPYC).", "Together these used 13 vCPU-hours."]}}